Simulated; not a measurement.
{"formula": "Mg4MnTe4Se", "space_group": "I-4", "property": "altermagnetism and spin splitting", "method": {"name": "r²SCAN+rVV10", "program": "dft", "known_error": "Its classing of a given order agreed with a second analysis for all 137 antiferromagnets in our tests, so it is as sure as the calculated order and structure."}, "notes": ["The values leave out spin–orbit coupling.", "The remaining notes are on the crystal's structure and ground state.", "Without a U, the gap in r²SCAN+rVV10 of a compound with moments on an open d shell can be several times too narrow.", "With spin–orbit coupling a gap in r²SCAN+rVV10 is usually too narrow, so it needn't be nearer the real one than the gap without.", "r²SCAN+rVV10 can choose the wrong magnetic order, or give one to a crystal that really has none."], "caution": "The crystal's structure or ground state is in some doubt; see the notes after the results.", "structure": {"cell": {"a": 9.968, "c": 6.315}, "sites": [["Mg", "8g", 0.0946, 0.3089, 0.4828], ["Mn", "2a", 0, 0, 0], ["Te", "8g", 0.0989, 0.7985, 0.7536], ["Se", "2c", 0, 0.5, 0.25]], "relaxed_in": "r²SCAN+rVV10", "starting_structure": "a calculated one, made by putting other elements into a structure from the Materials Project or the Crystallography Open Database and relaxing it with the learned potential PET-OMat"}, "values": {"is_altermagnet": false, "largest_spin_moment_within_a_sphere_μB": 4.4}, "ground_state": {"method": "r²SCAN+rVV10", "program": "dft", "energy_above_hull_meV_per_atom": 21, "magnetic_order": "antiferromagnetic"}, "notes_on_the_results": {"notes": ["In the calculated order, spins are parallel out to 6.31 Å, and opposed in all of the Mn–Mn pairs at 7.72 Å and in none at 9.97 Å. The real crystal's pattern can be another.", "It isn't an altermagnet, since a translation takes one spin's atoms to the other's, which makes the two spins' bands the same at every k-point. None of the orders that were searched is one.", "The remaining notes are on the crystal's structure and ground state.", "The ground state's band edges weren't searched for again with spin–orbit coupling, so its gap with that may be too wide."]}}